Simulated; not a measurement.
{"formula": "Ni2CuAl", "space_group": "P4/mmm", "property": "orbital make-up of the electronic states", "method": {"name": "r²SCAN, with Löwdin's projections of the states", "program": "our DFT code", "known_error": "In our tests on 61 crystals, our DFT code and VASP agreed within 0.05 eV on a centre and 1 point on a share nine times in ten, but another choice of orbitals often changes a share by 10 to 60% of itself, and typically moves a centre by 0.1 eV, or by 0.3 for an early metal's d and 0.7 for a metal's p."}, "notes": ["Our DFT code projects the states on free atoms' orbitals, made orthogonal by Löwdin's method, and our own script averages over energy, so counts and shares are approximate.", "A shell's centre is the mean energy of the middle 80% of its filled states, over all its element's atoms, and its marks are the means around their 10% and 90% points. Its count includes its share of the bonds, so a formally empty shell has one too.", "Energies are from the Fermi level, and states are counted down to −12 eV, or −17 for Al 3p. A shell may have gaps between its marks, so its centre is a mean and needn't be a level. Weight in a distant band can pull a mark far out, and the centre too.", "Densities of states are of both spins, and are converged to about 5%, except beside narrow peaks and in dips. Those at the Fermi level are averaged over about 0.1 eV, so beside a steep edge they take in its tail.", "The rest of the states lies in shells that aren't named, such as most elements' outer s, or in no orbital, as between the atoms. Most metals' empty p shells aren't projected on, so their neighbours' counts and shares take in part of that weight."], "values": {"filled_shells": {"Ni 3d": {"electrons_per_atom": 8.9, "centre_eV": -1.86, "lower_mark_eV": -3.9, "upper_mark_eV": -0.7}, "Cu 3d": {"electrons_per_atom": 9.7, "centre_eV": -3.34, "lower_mark_eV": -4.6, "upper_mark_eV": -1.6}, "Al 3p": {"electrons_per_atom": 2.4, "centre_eV": -4.4, "lower_mark_eV": -7.5, "upper_mark_eV": -1.6}}, "states_at_the_fermi_level_per_eV_per_atom": 0.23, "mean_states_per_eV_per_atom_in_ranges_from_the_fermi_level": {"−1.5 to 0 eV": 1.54, "−0.3 to 0 eV": 0.33, "0 to 0.3 eV": 0.21, "0 to 1.5 eV": 0.34}, "shares_at_the_fermi_level_percent": {"Ni 3d": 56, "Al 3p": 17, "Cu 3d": 7, "the rest": 20}, "states_at_the_fermi_level_per_eV_per_atom_of_its_element": {"Ni 3d": 0.26, "Cu 3d": 0.064, "Al 3p": 0.16}}, "structure": {"cell": {"a": 3.667, "c": 3.332}, "sites": [["Ni", "2e", 0, 0.5, 0.5], ["Cu", "1a", 0, 0, 0], ["Al", "1c", 0.5, 0.5, 0]], "relaxed_in": "r²SCAN", "starting_structure": "a calculated one from the Open Quantum Materials Database"}, "ground_state": {"method": "r²SCAN", "program": "our DFT code", "energy_above_hull_meV_per_atom": 0, "magnetic_order": "none"}, "notes_on_the_results": {"notes": ["Within 1.5 eV of the Fermi level the density of states, per eV and atom and averaged over about 0.1 eV, is highest (2.71) at −1.35 eV. It stays above half of that from −2.33 to −0.53 eV, which reaches beyond those 1.5 eV. Within 1.5 eV of the Fermi level it is lowest (0.21) at +0.10 eV."]}, "run_times": {"this_property": ["Our DFT code, r²SCAN single point with density of states (4 atoms, 1,100 k-points, 6,480-point k-mesh for the density of states): 30 s on 4 vCPUs (AMD EPYC)."]}}